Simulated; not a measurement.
{"material": "amorphous Al₉₂Zr₈ oxide", "family": "amorphous high-κ oxides", "design": {"base": "Al", "second": "Zr", "second_percent": 8, "third": null, "third_percent": 0, "fourth": null, "fourth_percent": 0, "nitrogen": 0}, "nominal_atomic_percent": {"Al": 36.22, "O": 60.63, "Zr": 3.15}, "method": "One cell of this glass, which learned potentials quenched from the melt and DFT then relaxed. One cell's values scatter about the glass's. Springs kept the hot anions from pairing. So fast a quench leaves more disorder than a real glass has, and the composition may really crystallise or unmix. VASP then calculated the cells in r²SCAN+rVV10 at one k-point, without spin. A cell counts as relaxed if no force is over 0.15 eV/Å. A learned potential proposes how the ions follow a strain or a field, and directions in which it slides are pinned. That can leave one cell's modulus a fifth too high. The moduli are Voigt's averages, an upper bound. Neighbours are counted within 1.32 times the cation's usual distance to its three nearest anions, and their means are over the cations. The mean bond length averages each kind of bond's median. The formation energy is from the elements' crystals and molecules, whose runs had their own cutoff and k-meshes, with no correction. The electrons' responses are plain r²SCAN's. The spectrum is of independent electrons on a finer mesh, with the empty bands raised by HSE06's shift. Tauc's line is fitted where α is 30,000 to 200,000 per cm, and no gap is given where it ends well below the cells' lowest transitions. The index is at 633 nm, from ε∞ in a finite field, with that spectrum's dispersion.", "check_against_measurements": {"summary": "Against measurements on dense films and bulk glasses of oxides and oxynitrides, this method's mean error, and its root-mean-square error in a change, were: density 1% low and 5% (45 cases); Young's modulus 18% low and 21% (29 cases); index 1% high and 3% (34 cases); dielectric constant κ 3% low and 37% (76 cases); Tauc gap 13% low and 23% (31 cases, and 1 with no value). Over amorphous materials of all sorts, they were 1% high and 2% for 50 bond lengths, and 1% high and 13% for 53 coordination numbers. No formation energy or thermal conductivity was compared.", "properties": {"density": {"bar": "met", "least_change_taken_as_resolved": "12%"}, "Young's modulus": {"bar": "missed, with an error in a change of 21% (23% among films), against a bar of 11% and 64% for predicting no change", "least_change_taken_as_resolved": "26%"}, "refractive index": {"bar": "missed, with an error in a change of 4.1% among films, against a bar of 3.5% and 19% for predicting no change", "least_change_taken_as_resolved": "7%"}, "dielectric constant κ": {"bar": "missed, with an error in a change of 37% (45% among films), against a bar of 15% and 90% for predicting no change", "least_change_taken_as_resolved": "57%"}, "Tauc gap": {"bar": "missed, with an error in a change of 23%, against a bar of 9% and 39% for predicting no change", "least_change_taken_as_resolved": "26%"}, "mean bond length": {"bar": "missed, with an error in a change of 2.7% among films, against a bar of 2% and 22% for predicting no change", "least_change_taken_as_resolved": "4%"}, "mean coordination number": {"bar": "missed, with an error in a change of 13% (15% among films), against a bar of 10% and 69% for predicting no change", "least_change_taken_as_resolved": "17%"}}}, "atoms_in_the_cell": {"Al": 36, "O": 60, "Zr": 3}, "density_g_per_cm3": 3.494, "youngs_modulus_gpa": 175.373, "mean_coordination": 4.949, "mean_bond_length_angstrom": 1.863, "formation_energy_ev_per_atom": -3.246, "bulk_modulus_gpa": 132.968, "shear_modulus_gpa": 68.495, "failures": [], "structure_from_the_learned_potential": {"cubic_cell_side_angstrom": 10.178, "positions_angstrom": {"Al": [[2.777, 2.801, 7.82], [3.311, 8.519, 3.096], [9.029, 2.391, 9.376], [9.825, 4.809, 2.52], [2.037, 6.171, 2.028], [9.366, 6.271, 5.134], [7.538, 2.716, 4.095], [9.642, 9.929, 10.124], [7.927, 0.119, 7.375], [3.884, 3.674, 2.034], [9.787, 7.285, 0.092], [9.111, 2.087, 2.076], [1.686, 4.441, 4.954], [8.473, 9.933, 4.421], [4.546, 5.945, 4.128], [4.826, 1.126, 2.856], [6.261, 1.944, 0.146], [5.249, 4.327, 9.562], [0.918, 8.959, 5.475], [3.776, 5.081, 6.833], [3.635, 6.867, 8.924], [4.791, 9.757, 0.116], [2.376, 8.626, 0.335], [5.3, 7.197, 1.208], [7.255, 8.079, 9.117], [0.976, 6.591, 7.13], [8.586, 5.449, 8.68], [3.5, 7.693, 5.965], [5.093, 0.827, 7.315], [0.169, 9.108, 2.355], [7.105, 3.191, 7.234], [4.809, 3.307, 5.148], [6.382, 6.333, 6.584], [5.604, 9.198, 5.14], [7.403, 7.059, 3.641], [2.706, 9.731, 7.483]], "O": [[6.474, 0.073, 6.363], [9.455, 4.077, 9.343], [2.806, 0.214, 0.456], [4.084, 8.551, 1.408], [0.811, 2.874, 4.644], [6.086, 8.431, 0.15], [4.535, 6.645, 7.382], [7.181, 8.801, 4.136], [2.625, 4.612, 1.274], [5.67, 0.692, 9.035], [9.056, 6.364, 3.339], [8.32, 1.228, 3.482], [6.956, 7.744, 7.475], [1.196, 5.236, 3.394], [8.409, 3.667, 2.872], [4.235, 4.26, 3.628], [2.32, 5.604, 8.023], [3.131, 3.521, 5.979], [4.21, 9.414, 6.466], [0.277, 5.926, 1.115], [8.359, 9.495, 8.91], [4.939, 6.035, 10.021], [7.593, 6.331, 5.251], [9.015, 0.155, 6.019], [5.357, 4.971, 5.689], [8.052, 1.837, 0.61], [2.982, 5.951, 5.414], [4.166, 3.993, 8.234], [5.781, 2.263, 3.94], [1.035, 2.966, 7.468], [10.068, 7.622, 6.038], [8.12, 3.049, 5.688], [0.179, 1.26, 9.548], [0.39, 5.249, 5.981], [2.116, 8.007, 7.115], [3.531, 6.713, 2.87], [2.414, 6.776, 0.124], [2.271, 2.988, 9.6], [1.696, 8.298, 2.096], [3.315, 2.031, 2.417], [5.083, 7.466, 5.033], [0.135, 0.608, 1.756], [7.368, 5.025, 7.505], [8.287, 1.855, 7.855], [6.071, 6.522, 2.661], [5.17, 3.364, 0.867], [5.564, 2.452, 6.596], [4.556, 9.813, 3.745], [9.117, 8.59, 1.218], [10.167, 6.353, 8.616], [5.552, 0.767, 1.322], [8.099, 6.684, 9.849], [6.635, 3.294, 9.09], [0.719, 8.698, 9.76], [1.332, 0.215, 6.449], [0.26, 3.23, 1.555], [10.038, 9.241, 4.016], [3.577, 8.731, 9.047], [3.394, 1.172, 7.812], [2.44, 8.487, 4.648]], "Zr": [[1.756, 1.79, 0.93], [1.324, 4.792, 9.734], [0.024, 2.0, 6.163]]}}, "structure_relaxed_by_dft": {"cubic_cell_side_angstrom": 10.157, "positions_angstrom": {"Al": [[2.776, 2.795, 7.808], [3.299, 8.5, 3.089], [9.003, 2.385, 9.356], [9.803, 4.804, 2.507], [2.037, 6.155, 2.015], [9.344, 6.256, 5.126], [7.524, 2.726, 4.09], [9.623, 9.913, 10.105], [7.906, 0.109, 7.361], [3.879, 3.665, 2.026], [9.768, 7.272, 0.088], [9.092, 2.083, 2.075], [1.682, 4.429, 4.937], [8.45, 9.922, 4.421], [4.546, 5.93, 4.114], [4.822, 1.12, 2.851], [6.25, 1.927, 0.14], [5.251, 4.314, 9.542], [0.91, 8.947, 5.473], [3.77, 5.071, 6.815], [3.627, 6.844, 8.905], [4.779, 9.735, 0.115], [2.371, 8.607, 0.335], [5.282, 7.178, 1.214], [7.233, 8.07, 9.105], [0.971, 6.576, 7.113], [8.555, 5.441, 8.663], [3.493, 7.679, 5.955], [5.083, 0.818, 7.289], [0.163, 9.084, 2.358], [7.088, 3.186, 7.216], [4.797, 3.297, 5.135], [6.358, 6.334, 6.567], [5.597, 9.178, 5.122], [7.394, 7.047, 3.625], [2.701, 9.71, 7.489]], "O": [[6.466, 0.076, 6.327], [9.422, 4.071, 9.325], [2.809, 0.217, 0.446], [4.064, 8.53, 1.4], [0.814, 2.85, 4.63], [6.07, 8.41, 0.162], [4.526, 6.637, 7.359], [7.167, 8.784, 4.114], [2.616, 4.591, 1.264], [5.667, 0.677, 9.008], [9.045, 6.353, 3.329], [8.302, 1.235, 3.481], [6.934, 7.748, 7.458], [1.2, 5.217, 3.377], [8.392, 3.67, 2.865], [4.221, 4.25, 3.618], [2.318, 5.595, 8.002], [3.124, 3.51, 5.966], [4.203, 9.396, 6.454], [0.276, 5.909, 1.106], [8.341, 9.479, 8.9], [4.93, 6.018, 10.003], [7.575, 6.33, 5.241], [9.005, 0.152, 6.017], [5.349, 4.963, 5.667], [8.034, 1.828, 0.614], [2.974, 5.938, 5.4], [4.162, 3.993, 8.218], [5.77, 2.258, 3.928], [1.033, 2.993, 7.464], [10.043, 7.606, 6.03], [8.108, 3.059, 5.682], [0.179, 1.265, 9.531], [0.385, 5.231, 5.966], [2.108, 7.992, 7.1], [3.529, 6.698, 2.859], [2.407, 6.757, 0.124], [2.286, 2.973, 9.585], [1.687, 8.274, 2.093], [3.315, 2.023, 2.415], [5.073, 7.451, 5.022], [0.135, 0.604, 1.756], [7.333, 5.022, 7.494], [8.272, 1.846, 7.833], [6.055, 6.497, 2.662], [5.165, 3.348, 0.864], [5.551, 2.443, 6.577], [4.548, 9.784, 3.73], [9.096, 8.571, 1.216], [10.145, 6.338, 8.596], [5.542, 0.759, 1.317], [8.081, 6.677, 9.827], [6.622, 3.27, 9.064], [0.721, 8.682, 9.738], [1.334, 0.221, 6.454], [0.254, 3.226, 1.544], [10.019, 9.238, 4.017], [3.573, 8.708, 9.025], [3.393, 1.17, 7.799], [2.43, 8.47, 4.64]], "Zr": [[1.754, 1.789, 0.937], [1.311, 4.77, 9.703], [0.022, 2.002, 6.163]]}}, "run_times": ["melt and quench on the learned potential PET-MAD-S 1.6 (with VASP's single points, to correct its pressure), 6 runs (99 to 102 atoms): 5,235 to 7,033 s each on 4 vCPUs (AMD EPYC).", "r²SCAN+rVV10 relaxation in VASP, 6 runs (99 to 102 atoms): 268 to 722 s each on 16 vCPUs (AMD EPYC, Intel Xeon).", "r²SCAN response to a field in VASP, 4 runs (99 atoms): 411 to 848 s each on 16 vCPUs (Intel Xeon).", "r²SCAN+rVV10 force constants in VASP, 4 runs (99 atoms): 467 to 609 s each on 16 vCPUs (AMD EPYC).", "r²SCAN+rVV10 elastic constants in VASP, 6 runs (99 to 102 atoms): 472 to 751 s each on 16 vCPUs (AMD EPYC, Intel Xeon).", "HSE06 levels in VASP, 4 runs (99 atoms): 95 to 167 s each on 16 vCPUs (AMD EPYC, Intel Xeon).", "r²SCAN optical spectrum in VASP, 4 runs (99 atoms): 291 to 743 s each on 16 vCPUs (AMD EPYC)."]}